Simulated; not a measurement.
{"formula": "Ca4As3", "space_group": "Pbam", "property": "point defect", "of": {"defect": "Ge on As's site", "site": ["As", "4f", 0, 0.5, 0.1218]}, "method": {"name": "DD-RSH-CAM supercell at one k-point, with the atoms held where r²SCAN+rVV10 left them after a search in PBEsol, and corrected for its size", "program": "VASP 6.6.1, with our DFT code for the band gap and the permittivities, and pydefect 0.10.1 for the correction", "known_error": "Four deep acceptors' levels were 0.4 to 1.2 eV deeper than measured."}, "notes": ["Charges from +1 to −1 were calculated, in a supercell of 56 atoms whose images lie 10.3 Å apart. There, at one mean-value k-point, away from Γ, VASP relaxed ten defect structures with PBEsol, and then, with r²SCAN+rVV10, the best at each charge that the defect held. A relaxation stops, often at its first step in the second functional, once it is predicted to gain under 4 meV more in the first or 8 meV in the second, and that gain is counted. One that runs out of steps may have up to 50 meV left. The size correction (after Kumagai and Oba) uses a static permittivity of 18 to 24 by axis. Of three sites it is on the one that is lowest at a charge of −1, by 0.95 and 1.22 eV in PBEsol. Its other charges were started only there, and on another site its levels may differ. Of the five sites that As has, only three were calculated.", "Only the nearest neighbours are listed, so longer bonds may be left out."], "caution": "The crystal's structure or ground state is in some doubt; see the notes after the results.", "structure": {"cell": {"a": 11.48, "b": 12.018, "c": 10.346}, "sites": [["Ca", "4e", 0, 0, 0.1852], ["Ca", "4g", 0.1014, 0.2929, 0], ["Ca", "4g", 0.2261, 0.5766, 0], ["Ca", "4h", 0.1247, 0.1365, 0.5], ["Ca", "8i", 0.0938, 0.7357, 0.2725], ["Ca", "8i", 0.1762, 0.4338, 0.3235], ["As", "4f", 0, 0.5, 0.1218], ["As", "4g", 0.1394, 0.8571, 0], ["As", "4h", 0.0388, 0.5975, 0.5], ["As", "4h", 0.1354, 0.8864, 0.5], ["As", "8i", 0.1631, 0.1763, 0.2335]], "relaxed_in": "r²SCAN+rVV10", "starting_structure": "a measured one from the Crystallography Open Database"}, "values": {"host_band_gap_eV": 1.24, "stable_charges": [0, -1], "further_charges_may_be_stable": true, "transition_levels": [{"charges": "0/-1", "above_valence_band_eV": 0.17, "below_conduction_band_eV": 1.08}]}, "ground_state": {"method": "r²SCAN+rVV10", "program": "our DFT code", "energy_above_hull_meV_per_atom": 0, "magnetic_order": "none"}, "notes_on_the_results": {"notes": ["VASP then ran DD-RSH-CAM on two of the defect's structures and on the perfect cell, with the atoms held. Those are the states that were stable in r²SCAN or might become so, and the hybrid hasn't tested any other charge. The valence-band top is the perfect cell's highest level, moved by r²SCAN's step from its k-point to the true top, and the gap of 1.2 eV is DD-RSH-CAM's by our DFT code. DD-RSH-CAM's share of exact exchange falls from 100% at short range to 12% at long range, which is the inverse of the crystal's electronic permittivity, and is half way between at 0.4 Å.", "As the Fermi level rises through the gap, the defect's charge goes from 0 to −1. (0/−1) lies 0.17 eV above the valence-band top and 1.08 eV below the conduction-band bottom. No positive state was found to be stable in the gap (but no starting structure put a second hole into the first one's distortion).", "Counting from the valence-band top, the study from r²SCAN+rVV10's energies, in HSE06's gap of 1.1 eV, has (0/−1) at 0.14 eV. That puts (0/−1) 0.98 eV below HSE06's conduction-band bottom. That study's energy at a charge of 0 isn't plain r²SCAN's, whose self-interaction tends to spread a carrier. The trapped hole's energy is taken from its orbital, as calculated in the same structure without that carrier.", "At a charge of −1, it has 1 As at 2.59 Å and 6 Ca at 2.96 to 3.02 Å, where As had 1 As at 2.52 Å and 6 Ca at 3.02 Å. At a charge of 0, with one unpaired electron and 44% of the atoms' spin on one Ge, it has 1 As at 2.54 Å and 6 Ca at 3.02 to 3.06 Å, where As had 1 As at 2.52 Å and 6 Ca at 3.02 Å.", "The remaining notes are on the crystal's structure and ground state.", "An estimate puts this formula's other structure higher. It rests on a stored DFT result in ABINIT's r²SCAN, shifted by a fit to the scale of our DFT code's r²SCAN+rVV10. Only the shift depends on a structure that a learned potential relaxed.", "At its size, the gap in r²SCAN+rVV10 is typically 20 to 40% too narrow, by our tests, and can be under half the real one."]}, "run_times": {"this_property": ["Our DFT code, r²SCAN DFPT permittivity and Born charges with their ground state (56 atoms, 3×3×3 k-mesh, further k-points of its own for the field's response): 8.2 min on 16 vCPUs (Intel Xeon).", "Our DFT code, RPA@r²SCAN dielectric matrix at one q-point with its ground state (56 atoms, 1 k-point, 5,954 empty bands, 100 eV screening cutoff): 17 min on 16 vCPUs (Intel Xeon).", "Our DFT code, DD-RSH-CAM single point (56 atoms, 4 k-points): 9.9 min on 32 vCPUs (Intel Xeon).", "Our DFT code, DD-RSH-CAM's screened stand-in single point with band energies (56 atoms, 4 k-points, bands at 1 k-point): 50 min on 32 vCPUs (Intel Xeon).", "Our DFT code, r²SCAN single point (56 atoms, 8 k-points): 45 s on 4 vCPUs (AMD EPYC).", "Our DFT code, r²SCAN single point (56 atoms, 36 k-points): 40 s on 16 vCPUs (AMD EPYC).", "Our DFT code, r²SCAN single point with band energies, 2 runs (56 atoms, 3×3×3 k-mesh): 30 s (bands at 8 k-points) and 70 s (bands at 42 k-points) on 16 vCPUs (AMD EPYC).", "Our DFT code, r²SCAN single point with band energies (56 atoms, 3×3×3 k-mesh, bands at 4 k-points): 80 s on 4 vCPUs (Intel Xeon 6975P-C).", "Our DFT code, HSE06 single point with band energies (56 atoms, 4 k-points, bands at 1 k-point): 35 min on 32 vCPUs (Intel Xeon).", "Our DFT code, r²SCAN DFPT Γ-point phonons, permittivity and Born charges with their ground state (56 atoms, 3×3×3 k-mesh, further k-points of its own for the field's response): 28 s on one H100 GPU.", "pydefect, finite-size charge corrections, 18 runs: 2 to 4 s each on 4 vCPUs (AMD EPYC), summing to 45 s.", "Its runs, timed or not, include those on the perfect crystal, and the semilocal search for the defect's structures."]}}